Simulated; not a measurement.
{"material": "amorphous Ge₃₁Sb₇Se₆₂", "nominal_atomic_percent": {"Ge": 31.0, "Sb": 7.0, "Se": 62.0}, "how_its_cells_were_made": "A learned potential (a NEP) cooled 6 melts of about 100 atoms (starting temperature 1200 K) at 0.7 K/ps, under 0.3 GPa, and another, PET-MAD, annealed them. VASP, in r²SCAN+rVV10 without spin, then relaxed each glass's atoms and volume at 0 K. The melts were cooled under a load, which was chosen to bring six trial glasses near their measured densities. So fast a quench leaves more disorder than a real glass has, and the composition may really crystallise or unmix.", "cell": "Number 5 of 6. One cell's values scatter about the glass's.", "atoms_in_the_cell": {"Ge": 31, "Sb": 6, "Se": 61}, "structure": {"method": "A learned potential's quench, last relaxed in r²SCAN+rVV10 by our DFT code.", "cubic_cell_side_angstrom": 14.362, "positions_angstrom": {"Ge": [[6.84, 14.08, 12.1], [6.91, 7.31, 9.85], [1.12, 6.53, 13.55], [10.73, 10.58, 14.22], [5.02, 11.48, 13.21], [13.8, 14.35, 4.31], [9.79, 0.98, 4.67], [10.92, 7.8, 1.16], [10.72, 7.52, 7.02], [0.71, 1.06, 10.24], [7.32, 9.73, 8.15], [13.07, 2.86, 2.24], [13.21, 5.15, 7.76], [3.62, 14.04, 12.13], [2.36, 6.1, 6.97], [1.88, 9.4, 14.21], [5.51, 4.67, 7.74], [1.19, 13.02, 6.95], [12.46, 7.55, 4.16], [9.58, 12.44, 7.18], [7.16, 2.69, 4.99], [8.08, 5.1, 12.28], [10.28, 3.78, 10.68], [7.5, 12.84, 0.99], [2.76, 10.52, 4.44], [2.42, 3.2, 8.77], [5.07, 10.04, 2.41], [10.17, 0.1, 13.32], [2.13, 3.42, 0.93], [12.07, 5.78, 0.35], [10.6, 3.84, 14.32]], "Sb": [[14.36, 8.62, 7.71], [9.47, 11.69, 10.78], [7.23, 11.13, 4.85], [12.38, 0.99, 7.62], [1.22, 12.63, 1.94], [4.02, 2.61, 3.56]], "Se": [[6.26, 6.59, 12.02], [12.43, 7.24, 8.95], [7.35, 11.23, 13.37], [7.59, 5.69, 8.27], [6.09, 4.11, 3.44], [2.21, 4.43, 3.07], [9.34, 3.39, 5.18], [7.41, 9.91, 2.52], [7.98, 3.17, 10.9], [4.98, 1.42, 11.44], [1.71, 6.83, 9.08], [13.22, 2.29, 4.55], [10.14, 6.02, 11.49], [9.94, 12.34, 1.23], [9.21, 14.32, 10.9], [9.75, 11.85, 4.9], [3.95, 8.54, 3.84], [11.84, 5.6, 5.67], [0.56, 3.42, 10.24], [8.32, 4.51, 0.19], [0.86, 11.46, 13.92], [0.67, 10.52, 3.36], [13.09, 13.44, 2.26], [5.86, 2.46, 7.0], [10.86, 2.21, 1.66], [9.33, 8.65, 13.98], [1.29, 0.15, 12.35], [0.94, 7.38, 5.58], [4.05, 2.07, 0.99], [7.88, 0.77, 14.13], [9.8, 0.49, 7.39], [7.35, 12.13, 8.1], [13.05, 14.22, 9.86], [11.14, 3.58, 8.53], [4.25, 4.37, 9.73], [12.52, 9.56, 1.01], [4.3, 13.39, 0.01], [2.48, 0.79, 8.66], [4.38, 9.43, 0.1], [11.04, 11.35, 8.66], [1.76, 14.15, 4.77], [13.34, 6.02, 12.71], [13.37, 5.21, 2.27], [11.38, 2.55, 12.44], [10.06, 7.53, 3.3], [7.36, 0.41, 4.37], [12.9, 13.06, 6.11], [4.02, 11.86, 11.11], [4.19, 12.08, 3.25], [0.26, 1.94, 0.7], [2.7, 4.78, 13.43], [11.65, 11.42, 12.19], [12.19, 9.3, 5.97], [5.32, 8.94, 9.18], [4.6, 6.32, 6.3], [1.94, 8.29, 12.13], [1.16, 7.67, 1.29], [2.59, 10.92, 6.72], [1.88, 3.78, 6.56], [7.6, 8.83, 6.0], [8.87, 8.67, 9.66]]}}, "density": {"method": "The volume that VASP's r²SCAN+rVV10 gave after the learned potential's quench.", "known_error": "It was about 4% under the measured density in 32 chalcogenide glasses and films.", "g_per_cm3": 4.37}, "thermal_conductivity": {"method": "Calculated by the harmonic theory of Allen and Feldman, in r²SCAN+rVV10 without spin, by our plane-wave PAW DFT code. That relaxed the cell's atoms again at its volume, to 0.003 eV/Å, and found its force constants by perturbation theory, at 300 eV and Γ. They were interpolated to 4×4×4 wavevectors, with the long-ranged forces of the Born charges. A mode's diffusivity sums its couplings to the others by the heat flux, and we gave that sum's delta function a Gaussian's standard deviation of 0.41 meV, which is four spacings of the lower half of the modes. The modes have Bose–Einstein statistics, and the structure is frozen at every temperature. Anharmonicity, the long free paths of sound waves, any electrons' heat and a film's interfaces are left out.", "known_error": "It usually reads low, and it failed its check on changes. For about 35 chalcogenide glasses and films at room temperature, it gave a median of about 0.75 of the measured value, and 0.6 to 1.15 for eight in ten. Most bulk selenides read about 0.7, as did Ge₂Sb₂Te₅, the best-measured film, while one laboratory's films and two Te-rich glasses mostly read high. It followed the changes among bulk Ge–Ga–Se glasses, but among like tellurides it did worse than assuming none. Other temperatures are unchecked, and many such glasses soften or crystallise below 600 K.", "at_300_k_w_per_m_k": 0.141, "along_x_y_and_z_at_300_k_w_per_m_k": [0.136, 0.151, 0.135], "by_temperature_w_per_m_k": {"100 K": 0.125, "150 K": 0.134, "200 K": 0.137, "250 K": 0.139, "300 K": 0.141, "400 K": 0.142, "500 K": 0.142, "600 K": 0.143}}, "dielectric_response": {"method": "Perturbation theory in r²SCAN+rVV10 by our DFT code, on one shifted k-point, with the ions' part from the harmonic modes at Γ. One soft mode can dominate that part in a cell.", "known_error": "These weren't checked against measurements, and defect levels in a quenched cell's gap can inflate them. In 99 chalcogenide cells the electronic constant was a median 6% above that of a method in VASP, and the static one 9%.", "electronic_dielectric_constant": 7.06, "static_dielectric_constant": 11.0, "mean_born_charges_e": {"Ge": 2.23, "Sb": 2.67, "Se": -1.4}}, "run_times": ["r²SCAN+rVV10 relaxation, perturbation theory with a field and Allen–Feldman sums in our DFT code (98 atoms): 1,187 s on 16 vCPUs (AMD EPYC)."]}